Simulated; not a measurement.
{"formula": "ZrPt5Si", "space_group": "P4/mmm", "property": "relaxed structure and formation energy", "method": {"name": "r²SCAN", "program": "our DFT code", "known_error": "On alloys and other crystals with few anions or none in our tests, it missed measured formation enthalpies by 0.05 eV per atom and volumes by 1.5% on average. Its competing phases and elements may have used one too. Put on one zero, their energies agreed within 0.13 meV per atom in nine of ten, but about one magnetic run in fifty ended in another state."}, "notes": ["A learned potential took the relaxation's first steps, and DFT finished it. No distortion of lower symmetry was looked for, except any that an order of spins or orbitals brings, so the crystal may be unstable against one.", "The values with spin–orbit coupling rest on a further run, with no atom moved. All the others leave it out. In our tests on six compounds, our DFT code and VASP differed by 0.01 eV per atom on average in the coupling's effect on the formation energy.", "The hull is built from a list of measured and predicted phases of these elements, in the same method. Most of those were relaxed by a learned potential and then loosely by DFT, which in a few left the potential's cell as it was.", "In our tests the cohesive energies of 22 transition metals missed by 0.4 eV per atom on average, and a compound carries its elements' errors in proportion.", "The states at the Fermi level are averaged over about 0.1 eV.", "A label such as Pt1 counts that element's sites, in the structure's order.", "The formation energy is relative to ω-Zr (lower in r²SCAN than its usual form), fcc Pt and diamond Si.", "Our list of phases has no other structure of this formula, so none was compared."], "values": {"formation_energy_eV_per_atom": -1.013, "energy_above_hull_meV_per_atom": 0, "cohesive_energy_eV_per_atom": 6.55, "band_gap_eV": 0.0, "states_at_fermi_level_per_eV_per_atom": 0.18, "unenhanced_sommerfeld_coefficient_mJ_per_K2_per_mol_of_atoms": 0.42, "density_g_per_cm3": 16.32, "volume_Å3_per_atom": 15.91, "magnetic_order": "none", "formation_energy_with_spin_orbit_eV_per_atom": -0.973, "band_gap_with_spin_orbit_eV": 0.0, "states_at_fermi_level_with_spin_orbit_per_eV_per_atom": 0.17, "dimensions_of_bonding": 3, "is_polar": false, "nearest_neighbours_Å": {"Pt–Si": 2.47, "Zr–Pt": 2.83}, "neighbours": {"Zr": "12 Pt (4 at 2.83 and 8 at 2.84 Å) [cuboctahedron]", "Pt1": "4 Zr at 2.83 Å and 8 Pt at 2.84 Å [cuboctahedron]", "Pt2": "2 Si at 2.47 Å (108° apart), 7 Pt (4 at 2.83, 2 at 2.84 and 1 at 2.90 Å) and 2 Zr at 2.84 Å", "Si": "8 Pt at 2.47 Å [cube]"}, "lowest_mixture_of_other_formulas": [{"formula": "ZrPt7Si2", "space_group": "I4/mmm", "share_of_atoms": 0.714, "formation_energy_eV_per_atom": -0.937, "structure_is_by_analogy": true}, {"formula": "ZrPt3", "space_group": "P6_3/mmc", "share_of_atoms": 0.286, "formation_energy_eV_per_atom": -1.119, "structure_is_from": "the Materials Project"}], "energy_above_that_mixture_meV_per_atom": -24}, "structure": {"cell": {"a": 4.004, "c": 6.945}, "sites": [["Zr", "1a", 0, 0, 0], ["Pt", "1c", 0.5, 0.5, 0], ["Pt", "4i", 0, 0.5, 0.2909], ["Si", "1d", 0.5, 0.5, 0.5]], "relaxed_in": "r²SCAN", "before_relaxation": {"source": "a guess, made by putting other elements into another crystal's structure, and relaxing or resizing it with learned potentials", "space_group": "P4/mmm", "cell": {"a": 3.984, "c": 7.043}, "sites": [["Zr", "1a", 0, 0, 0], ["Pt", "1c", 0.5, 0.5, 0], ["Pt", "4i", 0, 0.5, 0.2925], ["Si", "1d", 0.5, 0.5, 0.5]]}}, "notes_on_the_results": {"notes": ["The relaxed crystal is itself among the listed phases, one built by analogy with a form of ZrPd₅Si.", "No lower state came from starting with parallel spins.", "Its electrons could fill whole bands, but these overlap the next by at least 1.87 eV."]}, "run_times": {"relaxation_and_ground_state": ["The learned potential PET-MAD, first guess at the structure, which DFT may not use (7 atoms): 11 s on 4 vCPUs (Intel Xeon).", "Our DFT code, r²SCAN single point, 5 runs (7 atoms): from 9 s (294 k-points, light settings) to 16 s (720 k-points) on 4 vCPUs (AMD EPYC), summing to 58 s.", "Our DFT code, r²SCAN relaxation (7 atoms, 384 k-points, 5 steps): 21 s on 4 vCPUs (AMD EPYC).", "Our DFT code, r²SCAN relaxation (7 atoms, 720 k-points, 4 steps): 10 s on 16 vCPUs (AMD EPYC).", "Our DFT code, r²SCAN single point with band energies (7 atoms, 384 k-points, bands at 193 k-points): 19 s on 4 vCPUs (AMD EPYC).", "Our DFT code, r²SCAN single point with density of states (7 atoms, 245 k-points, 1,960-point k-mesh for the density of states): 13 s on 4 vCPUs (AMD EPYC).", "Our DFT code, r²SCAN+SOC single point with density of states (7 atoms, 245 k-points, 1,960-point k-mesh for the density of states): 18 s on 16 vCPUs (AMD EPYC).", "Together these used 16 vCPU-minutes."]}}